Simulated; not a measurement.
{"molecule": "CuCl(SMe2)", "what": "How chloro(dimethyl sulfide)copper ionises, takes up an electron and breaks into ions, in the gas", "formula": "C2H6ClCuS", "ligands": {"SMe2": "dimethyl sulfide"}, "about": "Each species is calculated as one molecule in vacuum, in its lowest form found. Molecules are chosen to fill series, and some have never been made.", "series": ["The ions of Cu(SMe2)X, in the gas", "The ions of CuClL (L neutral), in the gas", "Ions by the loss of X from Cu(SMe2)X, in the gas", "Ions by the loss of Cl from CuClL (L neutral), in the gas", "Ions by the loss of SMe2 from Cu(SMe2)X, in the gas", "Ions by the loss of L from CuClL (L neutral), in the gas"], "method": {"program": "PySCF 2.15.1, with density fitting. Our own code converges most of its orbitals, by direct minimisation, moves the atoms, and does some of its sums in a faster order.", "structures": "Relaxed in ωB97X-D3(BJ) and def2-TZVP (def2-SVP on C and H past 12 atoms), with core potentials beyond Kr, and with diffuse s and p functions for an anion. Differences of its forces gave the harmonic vibrations. Hirshfeld's charges and spins rest on spherical, spin-restricted Hartree–Fock atoms in their ground configurations, with fractional fillings.", "search": "A neutral's shapes, conformers and spins were searched with the learned potential OrbMol-v2, and then with DFT. Each ion was relaxed in its likely spins, first in def2-SVP, from the neutral's structure, from forms that the potential proposed and, with up to 8 atoms, from stretched and bent ones. It's the lowest form that any start reached, even if its bonds changed. Other isomers weren't searched for, and may lie lower. DFT then also relaxed Cu(SMe2)⁻ from the potential's forms with an S–C bond of the dimethyl sulfide broken. No neutral had such a start, so an affinity to one of those forms includes the energy of its change of bonds. Whatever its spin, such a further form is given only if, with the shared terms, it's over 0.05 eV below the first in ωB97M-V, and below it in another functional too.", "energies": "Differences of single points on those structures, with all electrons and scalar relativity (X2C), in x2c-TZVPPall with diffuse s, p and d functions (on H, x2c-TZVPall with a diffuse s). Each electronic state is the lowest found in ωB97X-D3(BJ), and the other methods start from it. Open shells are unrestricted, and so is a singlet where that was found to lower it. The main method is ωB97M-V, whose VV10 term is added after convergence, and B2GP-PLYP is a double hybrid. Each species has the spin that is lowest in ωB97M-V, unless all three other functionals put another lower. PBE0, and r²SCAN more so, tend to spread a hole or an extra electron too widely, which makes such ions too stable. An anion counts only if it holds its electron, in ωB97M-V and at its own structure, since the energy of one that doesn't depends on the basis.", "CCSD(T)": "On BHandHLYP's determinant of the same state, in x2c-QZVPPall with diffuse s to f functions (on H, x2c-TZVPPall with diffuse s and p). The empty orbitals are cut to the natural ones with fillings over about 10⁻⁴, and MP2 adds the rest. The valence is correlated, with the outer core of groups 1 to 12 and the filled d shell of groups 13 and 14. It isn't extrapolated to a complete basis.", "shared_terms": "Every method's value includes the same spin–orbit shift, from two-component X2C with Boettger's screening, in a split-valence basis, with 30% exact and 70% non-collinear Slater exchange, whose spin part is scaled where a transition metal's spin would otherwise change. In tests that scaling itself lowered a state by up to 0.14 eV (2% of an ionisation energy), and which states had it isn't recorded. The shift can also miss much of a degenerate level's lowering, which matters most in small radicals of heavy metals. Adiabatic values and thresholds are for 0 K, with the same unscaled zero-point energies. Vertical ones have none. An affinity is positive where the anion lies below the neutral.", "neutrals_whose_search_was_refined_in_PBE0-D3(BJ)_in_dft": ["CuCl(SMe2)", "CuCl", "Me2S"]}, "checks_against_measurements": ["On 24 measured vertical ionisation energies of transition metals' compounds (d⁰ and d¹⁰ halides and oxides, metallocenes and two carbonyls), ωB97M-V is off by a mean of 0.22 eV (2.3%), which passes the limit of 5% that was set beforehand, as do its trends. It had no case like this one, so this counts as unchecked.", "On 23 measured adiabatic ionisation energies of transition metals' compounds (small oxides, carbonyls, Cp compounds and three monofluorides), ωB97M-V is off by a mean of 0.22 eV (2.9%), which passes the limit of 5% that was set beforehand, as do its trends. It had no case like this one, so this counts as unchecked.", "On 36 measured adiabatic electron affinities of transition metals' compounds (mostly oxides and carbonyls, with only two halides), ωB97M-V is off by a mean of 0.20 eV (9.8%), which passes the limit of 12% that was set beforehand, as do its trends. It had no case like this one, so this counts as unchecked.", "On 14 measured vertical detachment energies (two thirds of them of metal halides' closed-shell anions), ωB97M-V is off by a mean of 0.13 eV (2.7%), but that is too few to judge. It gave no value for 1 more. Its mean signed error is -2.0%, and its largest is 0.22 eV. Its differences between related molecules are 17% off, and 5 of the 5 that are clearly not zero have the right sign. The other methods' mean errors are PBE0-D3(BJ) 11.1% on 14, r²SCAN-D4 15.0% on 14, B2GP-PLYP-D3(BJ) 5.4% on 14, CCSD(T) 1.2% on 14.", "On 16 measured thresholds of dissociative ionisation (of halomethanes, three hydrides and three carbonyls), ωB97M-V is off by a mean of 0.25 eV (2.1%), which passes the limit of 3% that was set beforehand, as do its trends. It had no case like this one, so this counts as unchecked.", "Vertical affinities and the other thresholds have no check of their own."], "check_of_the_search": "120 of these molecules, of up to 25 atoms, were drawn at random and calculated again from other starts, with twice the search. Of 63 main-group ones, 59 kept their ionisation energies and adiabatic affinity within 0.05 eV (about 0.5% of an ionisation energy), and in 1 a value changed by over 0.2 eV or only one search found the ion. Of 57 with a transition metal, 54 kept their ionisation energies and adiabatic affinity within 0.05 eV (about 0.5% of an ionisation energy), and in none a value changed by over 0.2 eV or only one search found the ion.", "check_in_a_second_code": "Psi4 1.11 repeated ωB97M-V's single points for 56 small molecules drawn at random, from its own first guess and with no search for the electronic state. Of 99 adiabatic ionisation energies and affinities, 88 agree within 0.02 eV (about 0.2% of an ionisation energy, or 1% of an affinity), and 9 differ by over 0.1 eV. In 8 of those Psi4's total energies are the higher, as they would be if it stopped in a higher state. The median difference is 0.3 meV. ", "doubts": ["Some of these results are doubtful; see the notes after them."], "ionisation": {"vertical_ionisation_energy": {"eV": {"ωB97M-V": 8.9, "PBE0-D3(BJ)": 8.68, "r²SCAN-D4": 8.52, "B2GP-PLYP-D3(BJ)": 9.89, "CCSD(T)": 9.27}, "agreement": "They agree on its sign, and span 1.37 eV (15% of ωB97M-V's).", "of_which_eV": {"spin–orbit": -0.03}}, "adiabatic_ionisation_energy": {"eV": {"ωB97M-V": 8.81, "PBE0-D3(BJ)": 8.61, "r²SCAN-D4": 8.5, "B2GP-PLYP-D3(BJ)": 9.59, "CCSD(T)": 9.13}, "agreement": "They agree on its sign, and span 1.09 eV (12% of ωB97M-V's).", "of_which_eV": {"zero-point": 0.0, "spin–orbit": 0.0}}, "the_ion's_relaxation_from_the_neutral's_structure_in_ωB97M-V_eV": -0.11, "the_orbital_that_is_emptied_in_ωB97M-V": {"percent_on": {"Cl 3p": 46, "Cu 3d": 45, "S 3p": 4}, "rms_radius_Å": 1.6, "without_that_electron_it_is_a": "doublet"}}, "attachment": {"adiabatic_electron_affinity": {"the_ion_is": "rearranged", "eV": {"ωB97M-V": 1.07, "PBE0-D3(BJ)": 1.09, "r²SCAN-D4": 1.36, "B2GP-PLYP-D3(BJ)": 0.33, "CCSD(T)": 0.95}, "agreement": "They agree on its sign, and span 1.03 eV (96% of ωB97M-V's).", "of_which_eV": {"zero-point": 0.13, "spin–orbit": 0.0}}, "anion's_vertical_detachment_energy": {"the_ion_is": "rearranged", "eV": {"ωB97M-V": 3.44, "PBE0-D3(BJ)": 3.24, "r²SCAN-D4": 2.97, "B2GP-PLYP-D3(BJ)": 2.32, "CCSD(T)": 3.09}, "agreement": "They agree on its sign, and span 1.12 eV (33% of ωB97M-V's).", "of_which_eV": {"spin–orbit": 0.0}}, "the_extra_electron's_orbital_in_the_relaxed_anion_in_ωB97M-V": {"percent_on": {"C 2p": 34, "S 3p": 26, "Cu 3d": 25, "Cl 3p": 8}, "rms_radius_Å": 2.0, "without_that_electron_it_is_a": "singlet"}, "notes": ["At the neutral's structure, CuCl(SMe2)⁻ isn't bound in these calculations, so no vertical affinity is given.", "CuCl(SMe2)⁻ has 1 stretched or broken C–S bond (3.33 Å) and 1 new Cu–C contact at a bonding distance (1.99 Å).", "A spectrum is unlikely to show the adiabatic value, since that form is so unlike the neutral, and a barrier may lie between them.", "In the search's def2-SVP, the lowest form with the neutral's bonds is a doublet 0.8 eV higher, which may not be a minimum.", "With its dipole of 8.5 D in ωB97M-V, the neutral probably does hold an electron at its own structure, in a diffuse orbital, by up to a few tenths of an eV."]}, "breaking": {"a_threshold_is": "The least energy that an electron has to bring, for two parts at rest in their lowest forms. An ion can appear later than that, since no barrier or rate of breaking is calculated, and attachment happens only at the molecule's resonances, which aren't calculated either. A negative threshold means that the step gives out energy. To break a bond into neutrals or an ion pair, an electron usually has to excite the molecule first, which can take several eV more than the energy given. Only the breaks that are listed were calculated, and another, such as one within a ligand or the loss of H2 or HX, may need less.", "breaks": [{"parts": [{"species": "Cu(SMe2)", "name": "(dimethyl sulfide)copper", "spins": {"Cu(SMe2)": "doublet", "Cu(SMe2)⁺": "singlet", "Cu(SMe2)⁻": "singlet"}, "in_ωB97M-V_eV": {"adiabatic ionisation energy": 5.53, "adiabatic electron affinity, to Cu(SMe2)⁻ (rearranged)": 3.22}, "notes": ["Cu(SMe2)⁻ has 1 stretched or broken C–S bond (4.16 Å) and 1 new Cu–C contact at a bonding distance (1.96 Å).", "In ωB97M-V a singlet form of Cu(SMe2)⁻ with its dimethyl sulfide whole, in loosely held pieces, lies 2.37 eV higher at 0 K, and gives an affinity of 0.85 eV."]}, {"species": "Cl", "name": "chlorine atom", "spins": {"Cl": "doublet", "Cl⁺": "triplet", "Cl⁻": "singlet"}, "in_ωB97M-V_eV": {"adiabatic ionisation energy": 12.99, "adiabatic electron affinity": 3.59}}], "thresholds": [{"bond dissociation energy at 0 K": "CuCl(SMe2) → Cu(SMe2) + Cl", "eV": {"ωB97M-V": 5.0, "PBE0-D3(BJ)": 4.89, "r²SCAN-D4": 5.03, "B2GP-PLYP-D3(BJ)": 4.99, "CCSD(T)": 5.08}, "agreement": "They agree on its sign, and span 0.19 eV (4% of ωB97M-V's).", "of_which_eV": {"zero-point": -0.05, "spin–orbit": -0.04}}, {"dissociative ionisation": "e⁻ + CuCl(SMe2) → Cu(SMe2)⁺ + Cl + 2 e⁻", "eV": {"ωB97M-V": 10.53, "PBE0-D3(BJ)": 10.55, "r²SCAN-D4": 10.88, "B2GP-PLYP-D3(BJ)": 10.59, "CCSD(T)": 10.69}, "agreement": "They agree on its sign, and span 0.35 eV (3% of ωB97M-V's).", "of_which_eV": {"zero-point": -0.03, "spin–orbit": -0.04}, "dissociation_energy_of_CuCl(SMe2)⁺_into_these_in_ωB97M-V_eV": 1.72}, {"dissociative ionisation": "e⁻ + CuCl(SMe2) → Cu(SMe2) + Cl⁺ + 2 e⁻", "eV": {"ωB97M-V": 17.99, "PBE0-D3(BJ)": 17.87, "r²SCAN-D4": 18.06, "B2GP-PLYP-D3(BJ)": 17.88, "CCSD(T)": 17.98}, "agreement": "They agree on its sign, and span 0.19 eV (1% of ωB97M-V's).", "of_which_eV": {"zero-point": -0.05, "spin–orbit": -0.01}, "dissociation_energy_of_CuCl(SMe2)⁺_into_these_in_ωB97M-V_eV": 9.17}, {"dissociative attachment": "e⁻ + CuCl(SMe2) → Cu(SMe2)⁻ (rearranged) + Cl", "eV": {"ωB97M-V": 1.78, "PBE0-D3(BJ)": 1.87, "r²SCAN-D4": 1.8, "B2GP-PLYP-D3(BJ)": 1.72, "CCSD(T)": 1.69}, "agreement": "They agree on its sign, and span 0.18 eV (10% of ωB97M-V's).", "of_which_eV": {"zero-point": -0.19, "spin–orbit": -0.04}, "dissociation_energy_of_CuCl(SMe2)⁻_into_these_in_ωB97M-V_eV": 2.85}, {"dissociative attachment": "e⁻ + CuCl(SMe2) → Cu(SMe2) + Cl⁻", "eV": {"ωB97M-V": 1.41, "PBE0-D3(BJ)": 1.37, "r²SCAN-D4": 1.46, "B2GP-PLYP-D3(BJ)": 1.48, "CCSD(T)": 1.55}, "agreement": "They agree on its sign, and span 0.18 eV (13% of ωB97M-V's).", "of_which_eV": {"zero-point": -0.05, "spin–orbit": 0.0}, "dissociation_energy_of_CuCl(SMe2)⁻_into_these_in_ωB97M-V_eV": 2.49}, {"ion pair": "e⁻ + CuCl(SMe2) → Cu(SMe2)⁺ + Cl⁻ + e⁻", "eV": {"ωB97M-V": 6.95, "PBE0-D3(BJ)": 7.03, "r²SCAN-D4": 7.31, "B2GP-PLYP-D3(BJ)": 7.08, "CCSD(T)": 7.17}, "agreement": "They agree on its sign, and span 0.36 eV (5% of ωB97M-V's).", "of_which_eV": {"zero-point": -0.03, "spin–orbit": 0.0}}]}, {"parts": [{"species": "CuCl", "name": "copper monochloride", "spins": {"CuCl": "singlet", "CuCl⁺": "doublet", "CuCl⁻": "doublet"}, "in_ωB97M-V_eV": {"adiabatic ionisation energy": 10.04, "adiabatic electron affinity": 1.28}}, {"species": "Me2S", "name": "dimethyl sulfide", "spins": {"Me2S": "singlet", "Me2S⁺": "doublet"}, "in_ωB97M-V_eV": {"adiabatic ionisation energy": 8.57}, "notes": ["No form of Me2S⁻ was found that holds its electron and lies less than 1 eV above Me2S, in ωB97X-D3(BJ) and without zero-point energy."]}], "thresholds": [{"bond dissociation energy at 0 K": "CuCl(SMe2) → CuCl + Me2S", "eV": {"ωB97M-V": 1.7, "PBE0-D3(BJ)": 1.81, "r²SCAN-D4": 2.06, "B2GP-PLYP-D3(BJ)": 1.89, "CCSD(T)": 1.93}, "agreement": "They agree on its sign, and span 0.36 eV (21% of ωB97M-V's).", "of_which_eV": {"zero-point": -0.06, "spin–orbit": 0.0}}, {"dissociative ionisation": "e⁻ + CuCl(SMe2) → CuCl⁺ + Me2S + 2 e⁻", "eV": {"ωB97M-V": 11.74, "PBE0-D3(BJ)": 11.76, "r²SCAN-D4": 11.89, "B2GP-PLYP-D3(BJ)": 12.01, "CCSD(T)": 12.06}, "agreement": "They agree on its sign, and span 0.32 eV (3% of ωB97M-V's).", "of_which_eV": {"zero-point": -0.06, "spin–orbit": -0.05}, "dissociation_energy_of_CuCl(SMe2)⁺_into_these_in_ωB97M-V_eV": 2.93}, {"dissociative ionisation": "e⁻ + CuCl(SMe2) → CuCl + Me2S⁺ + 2 e⁻", "eV": {"ωB97M-V": 10.27, "PBE0-D3(BJ)": 10.25, "r²SCAN-D4": 10.44, "B2GP-PLYP-D3(BJ)": 10.41, "CCSD(T)": 10.58}, "agreement": "They agree on its sign, and span 0.33 eV (3% of ωB97M-V's).", "of_which_eV": {"zero-point": -0.1, "spin–orbit": 0.0}, "dissociation_energy_of_CuCl(SMe2)⁺_into_these_in_ωB97M-V_eV": 1.45}, {"dissociative attachment": "e⁻ + CuCl(SMe2) → CuCl⁻ + Me2S", "eV": {"ωB97M-V": 0.42, "PBE0-D3(BJ)": 0.42, "r²SCAN-D4": 0.5, "B2GP-PLYP-D3(BJ)": 0.56, "CCSD(T)": 0.6}, "agreement": "They agree on its sign, and span 0.18 eV (43% of ωB97M-V's).", "of_which_eV": {"zero-point": -0.07, "spin–orbit": 0.0}, "dissociation_energy_of_CuCl(SMe2)⁻_into_these_in_ωB97M-V_eV": 1.49}, {"ion pair": "e⁻ + CuCl(SMe2) → CuCl⁻ + Me2S⁺ + e⁻", "eV": {"ωB97M-V": 8.99, "PBE0-D3(BJ)": 8.86, "r²SCAN-D4": 8.88, "B2GP-PLYP-D3(BJ)": 9.08, "CCSD(T)": 9.25}, "agreement": "They agree on its sign, and span 0.39 eV (4% of ωB97M-V's).", "of_which_eV": {"zero-point": -0.11, "spin–orbit": 0.0}}]}], "notes": ["In ωB97M-V the lowest dissociative ionisation here is e⁻ + CuCl(SMe2) → CuCl + Me2S⁺ + 2 e⁻, at 10.27 eV. It's the lowest in the other methods too.", "In ωB97M-V the lowest dissociative attachment here is e⁻ + CuCl(SMe2) → CuCl⁻ + Me2S, at 0.42 eV. It's the lowest in the other methods too."]}, "structures": [{"species": "CuCl(SMe2)", "spin": "singlet", "in_ωB97X-D3(BJ)": {"parts": [{"part": "Cu", "count": 1, "Hirshfeld_charge_e": 0.24}, {"part": "Cl", "count": 1, "distances_Å": {"Cu–Cl": 2.097}, "Hirshfeld_charge_e": -0.47}, {"part": "SMe2", "count": 1, "distances_Å": {"Cu–S": 2.179}, "Hirshfeld_charge_e": 0.23}], "angles_degrees": {"Cl–Cu–S": [178]}, "zero_point_energy_eV": 2.163, "atoms_Å": "Cu 0.000 0.000 0.000; Cl -0.649 -0.458 -1.941; C -0.372 1.930 2.470; S 0.596 0.472 2.041; C -0.231 -0.771 3.049; H 0.002 2.755 1.864; H -0.229 2.161 3.526; H -1.427 1.770 2.253; H 0.235 -1.730 2.825; H -0.088 -0.535 4.104; H -1.292 -0.819 2.808"}}, {"species": "CuCl(SMe2)⁺", "spin": "doublet", "⟨S²⟩_in_ωB97M-V": 0.76, "starts_relaxed": {"by the learned potential": 22, "by DFT": 3}, "in_ωB97X-D3(BJ)": {"parts": [{"part": "Cu", "count": 1, "Hirshfeld_charge_e": 0.64, "Hirshfeld_spin": 0.47}, {"part": "Cl", "count": 1, "distances_Å": {"Cu–Cl": 2.058}, "Hirshfeld_charge_e": -0.17, "Hirshfeld_spin": 0.32}, {"part": "SMe2", "count": 1, "distances_Å": {"Cu–S": 2.203}, "Hirshfeld_charge_e": 0.53, "Hirshfeld_spin": 0.22}], "angles_degrees": {"Cl–Cu–S": [118]}, "zero_point_energy_eV": 2.159, "atoms_Å": "Cu 0.000 0.000 0.000; Cl -1.820 -0.476 -0.834; C -1.210 1.545 2.469; S 0.082 0.325 2.178; C -0.641 -1.178 2.856; H -0.886 2.482 2.017; H -1.300 1.673 3.548; H -2.151 1.211 2.035; H 0.050 -1.995 2.657; H -0.736 -1.036 3.933; H -1.611 -1.371 2.400"}}, {"species": "CuCl(SMe2)⁻", "spin": "doublet", "⟨S²⟩_in_ωB97M-V": 0.76, "starts_relaxed": {"by the learned potential": 18, "by DFT": 3}, "in_ωB97X-D3(BJ)": {"parts": [{"part": "Cu", "count": 1, "Hirshfeld_charge_e": 0.34, "Hirshfeld_spin": 0.47}, {"part": "Cl", "count": 1, "distances_Å": {"Cu–Cl": 2.22}, "Hirshfeld_charge_e": -0.54, "Hirshfeld_spin": 0.05}, {"part": "SMe2", "count": 1, "distances_Å": {"Cu–S": 2.222}, "Hirshfeld_charge_e": -0.8, "Hirshfeld_spin": 0.47}], "angles_degrees": {"Cl–Cu–S": [141]}, "zero_point_energy_eV": 2.03, "atoms_Å": "Cu 0.000 0.000 0.000; Cl 0.507 0.630 -2.068; C -0.781 1.439 1.127; S 0.083 -1.767 1.343; C -0.757 -1.275 2.871; H -0.866 2.326 0.496; H -0.109 1.620 1.970; H -1.760 1.120 1.492; H -1.810 -1.047 2.693; H -0.698 -2.099 3.587; H -0.288 -0.396 3.317"}}], "notes_on_the_results": {"doubts": ["ωB97M-V is 0.36 eV from CCSD(T) for the vertical ionisation energy (and over 0.35 eV for the anion's vertical detachment energy), so the main value is unsure.", "The double hybrid lies 0.99 eV outside the other functionals' range for the vertical ionisation energy (and over 0.6 eV for the anion's vertical detachment energy, the adiabatic electron affinity and the adiabatic ionisation energy). Either side may be wrong, as where one determinant describes a species badly.", "In B2GP-PLYP-D3(BJ), CuCl(SMe2)⁺ at the neutral's structure slid away from the electronic state that it started in."]}, "run_times": ["ωB97X-D3(BJ) relaxations of a neutral species, with its vibrations, and its single points in four functionals and with spin–orbit coupling, and its ions at that structure, its Hartree–Fock orbitals and its dipole in small fields, in PySCF, 5 runs (1 to 11 atoms): 20 to 1,241 s each on 4 vCPUs (AMD EPYC).", "CCSD(T) in a quadruple-zeta basis, in PySCF, 13 runs (10 to 11 atoms): 130 to 4,748 s each on 16 vCPUs (AMD EPYC, Intel Xeon).", "search over the ions' shapes, conformers and spins, with the learned potential OrbMol-v2, 3 runs (9 to 11 atoms): 30 to 38 s each on 4 vCPUs (AMD EPYC).", "ωB97X-D3(BJ) relaxations of a cation, with its vibrations, and its single points in four functionals and with spin–orbit coupling, in PySCF, 5 runs (1 to 11 atoms): 14 to 1,291 s each on 4 vCPUs (AMD EPYC).", "ωB97X-D3(BJ) relaxations of an anion, with its vibrations, and its single points in four functionals and with spin–orbit coupling, in PySCF, 5 runs (1 to 11 atoms): 13 to 2,915 s each on 4 vCPUs (AMD EPYC).", "search over shapes, conformers and spins, with the learned potential OrbMol-v2 (10 atoms): 18 s on 4 vCPUs (AMD EPYC).", "CCSD(T) in a quadruple-zeta basis, in PySCF, 5 runs (1 to 9 atoms): 6 to 142 s each on 4 vCPUs (AMD EPYC).", "CCSD(T) in a quadruple-zeta basis, in PySCF, 3 runs (2 atoms): 75 to 162 s each on 8 vCPUs (AMD EPYC).", "ωB97X-D3(BJ) relaxations of an anion, in PySCF (9 atoms): 109 s on 4 vCPUs (AMD EPYC)."]}